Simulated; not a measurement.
{"formula": "Ba5La3Ga4O16", "space_group": "P1", "property": "relaxed structure and formation energy", "method": {"name": "r²SCAN", "program": "dft", "known_error": "On oxides and halides in our tests, it missed measured formation enthalpies by 0.07 eV per atom and volumes by 1% on average. Its competing phases and elements may have used any of our builds. Put on one zero, their energies agreed within 0.13 meV per atom in nine of ten, but about one magnetic run in fifty ended in another state."}, "notes": ["The hull is built from a list of measured and predicted phases of these elements, in the same method. Most of those were relaxed by a learned potential and then loosely by DFT, which in a few left the potential's cell as it was.", "The states at the Fermi level are averaged over about 0.1 eV.", "A label such as Ba1 counts that element's sites, in the structure's order.", "The formation energy is relative to bcc Ba, double hcp La, α-Ga and O₂ molecules.", "Our list of phases has no other structure of this formula, so none was compared.", "Without a U, r²SCAN can turn an insulating oxide or halide with moments into a metal.", "r²SCAN can give a metal moments that are too large, or that the real one lacks, and can choose the wrong order."], "caution": "Some of these results are doubtful; see the notes after them.", "structure": {"cell": {"a": 5.948, "b": 7.382, "c": 10.101, "alpha": 89.68, "beta": 89.59, "gamma": 89.6}, "sites": [["Ba", "1a", 0, 0, 0], ["Ba", "1a", 0.007, 0.1579, 0.3802], ["Ba", "1a", 0.4775, 0.8269, 0.4903], ["Ba", "1a", 0.5029, 0.3317, 0.1563], ["Ba", "1a", 0.9758, 0.5003, 0.6527], ["La", "1a", 0.4692, 0.6647, 0.8718], ["La", "1a", 0.5058, 0.1669, 0.7784], ["La", "1a", 0.9761, 0.6561, 0.272], ["Ga", "1a", 0.0011, 0.4505, 0.9864], ["Ga", "1a", 0.4775, 0.3929, 0.4939], ["Ga", "1a", 0.5031, 0.8721, 0.1542], ["Ga", "1a", 0.9745, 0.942, 0.6688], ["O", "1a", 0.1264, 0.6704, 0.0291], ["O", "1a", 0.2342, 0.3604, 0.8805], ["O", "1a", 0.2496, 0.9009, 0.2547], ["O", "1a", 0.2405, 0.9055, 0.7572], ["O", "1a", 0.2494, 0.4861, 0.3894], ["O", "1a", 0.394, 0.1622, 0.5385], ["O", "1a", 0.4845, 0.518, 0.6529], ["O", "1a", 0.4862, 0.0189, 1.0045], ["O", "1a", 0.6261, 0.6533, 0.1018], ["O", "1a", 0.7393, 0.9441, 0.259], ["O", "1a", 0.7415, 0.4025, 0.8942], ["O", "1a", 0.7303, 0.4528, 0.399], ["O", "1a", 0.7481, 0.8549, 0.7786], ["O", "1a", 0.8634, 0.172, 0.6406], ["O", "1a", 0.9785, 0.8152, 0.511], ["O", "1a", 0.9881, 0.3281, 0.1459]], "relaxed_in": "r²SCAN", "before_relaxation": {"source": "a calculated one from the Materials Project", "space_group": "P1", "cell": {"a": 6.011, "b": 7.487, "c": 10.168, "alpha": 89.68, "beta": 89.66, "gamma": 89.54}, "sites": [["Ba", "1a", 0, 0, 0], ["Ba", "1a", 0.0104, 0.1597, 0.3806], ["Ba", "1a", 0.4852, 0.8285, 0.4935], ["Ba", "1a", 0.5031, 0.3324, 0.1557], ["Ba", "1a", 0.9837, 0.4993, 0.6547], ["La", "1a", 0.4771, 0.6696, 0.8729], ["La", "1a", 0.5072, 0.1709, 0.7782], ["La", "1a", 0.9799, 0.6587, 0.2758], ["Ga", "1a", 0.0019, 0.4491, 0.987], ["Ga", "1a", 0.4837, 0.3945, 0.494], ["Ga", "1a", 0.5006, 0.8764, 0.1554], ["Ga", "1a", 0.9809, 0.94, 0.6667], ["O", "1a", 0.1178, 0.6712, 0.0289], ["O", "1a", 0.2364, 0.3584, 0.8814], ["O", "1a", 0.2399, 0.9065, 0.2495], ["O", "1a", 0.2492, 0.904, 0.7551], ["O", "1a", 0.2558, 0.4884, 0.3873], ["O", "1a", 0.3988, 0.1648, 0.5404], ["O", "1a", 0.4856, 0.5165, 0.656], ["O", "1a", 0.4954, 0.0141, 0.9987], ["O", "1a", 0.6151, 0.6541, 0.1063], ["O", "1a", 0.733, 0.9516, 0.2617], ["O", "1a", 0.738, 0.4052, 0.8961], ["O", "1a", 0.7389, 0.4552, 0.4007], ["O", "1a", 0.7519, 0.847, 0.7728], ["O", "1a", 0.8681, 0.1699, 0.6427], ["O", "1a", 0.9858, 0.8133, 0.5072], ["O", "1a", 0.9955, 0.327, 0.1472]]}}, "values": {"formation_energy_eV_per_atom": -2.833, "energy_above_hull_meV_per_atom": 38, "cohesive_energy_eV_per_atom": 5.65, "band_gap_eV": 0.0, "states_at_fermi_level_per_eV_per_atom": 0.43, "unenhanced_sommerfeld_coefficient_mJ_per_K2_per_mol_of_atoms": 1.02, "density_g_per_cm3": 6.13, "volume_Å3_per_atom": 15.84, "magnetic_order": "ferromagnetic", "kind_of_order_is_decided_in_this_method": false, "net_moment_μB_per_formula_unit": 0.98, "dimensions_of_bonding": 3, "is_polar": true, "nearest_neighbours_Å": {"Ga–O": 1.82, "La–O": 2.37, "Ba–O": 2.52}, "neighbours": {"Ba1 and Ba5": "9 O at 2.52 to 3.24 Å [more O from 3.50 Å]", "Ba2": "8 O at 2.57 to 2.85 Å", "Ba3": "10 O at 2.57 to 3.35 Å and 1 Ga at 3.20 Å [1 more O at 3.77 Å]", "Ba4": "9 O at 2.55 to 3.34 Å [2 more O at 3.58 to 3.66 Å]", "La1, La2 and La3": "8 O at 2.37 to 2.95 Å", "Ga1, Ga2, Ga3 and Ga4": "4 O at 1.82 to 1.87 Å [GaO₄ tetrahedron, angles 97 to 129°]", "O1 and O9": "1 Ga at 1.85 Å, 1 Ba at 2.55 to 2.56 Å and 2 La at 2.51 to 2.71 Å", "O2": "1 Ga at 1.87 Å, 2 La at 2.38 and 2.66 Å and 3 Ba (1 at 2.95, 1 at 3.23 and 1 at 3.24 Å)", "O3": "1 Ga at 1.82 Å, 1 La at 2.44 Å and 3 Ba (1 at 2.69, 1 at 2.80 and 1 at 3.06 Å)", "O4 and O11": "1 Ga at 1.84 to 1.85 Å, 2 La at 2.51 to 2.54 Å and 2 Ba at 2.89 to 3.09 Å", "O5 and O12": "1 Ga at 1.83 to 1.85 Å, 1 La at 2.37 to 2.45 Å and 4 Ba at 2.73 to 3.27 Å", "O6 and O14": "1 Ga at 1.83 to 1.84 Å, 1 La at 2.52 to 2.53 Å and 2 Ba at 2.52 to 2.81 Å", "O7, O8 and O13": "1 Ga at 1.85 to 1.86 Å, 2 La (1 at 2.37 to 2.53 and 1 at 2.71 to 2.95 Å) and 3 Ba at 2.78 to 3.35 Å", "O10": "1 Ga at 1.85 Å, 1 La at 2.55 Å and 4 Ba (1 at 2.57 and 3 at 2.93 to 3.34 Å)", "O15 and O16": "1 Ga at 1.84 to 1.85 Å, 1 La at 2.69 to 2.74 Å and 4 Ba at 2.68 to 3.07 Å"}, "shortest_distances_of_other_pairs_Å": {"La–Ga": 3.25, "Ba–La": 3.73, "Ba–Ba": 3.75, "La–La": 3.8}, "lowest_mixture_of_other_formulas": [{"formula": "BaLaGaO4", "space_group": "P2_12_12_1", "share_of_atoms": 0.6, "formation_energy_eV_per_atom": -2.992, "structure_is_from": "the Materials Project"}, {"formula": "Ba6La2Ga4O15", "space_group": "Cc", "share_of_atoms": 0.289, "formation_energy_eV_per_atom": -2.832, "structure_is_from": "the Materials Project"}, {"formula": "Ba3Ga4O9", "space_group": "P-1", "share_of_atoms": 0.057, "formation_energy_eV_per_atom": -2.528, "structure_is_from": "the Materials Project"}, {"formula": "BaO2", "space_group": "I4/mmm", "share_of_atoms": 0.054, "formation_energy_eV_per_atom": -2.087, "structure_is_from": "the Materials Project"}], "energy_above_that_mixture_meV_per_atom": 38}, "notes_on_the_results": {"notes": ["DFT reaches this structure both by itself and after a learned potential has taken the relaxation's first steps. No distortion of lower symmetry was looked for, except any that an order of spins or orbitals brings, so the crystal may be unstable against one.", "Through its 8 to 10 O, each Ba shares faces with 3 to 4 Ba, 2 to 4 La and 0 to 1 Ga, edges with 0 to 2 Ba, 0 to 2 La and 2 to 4 Ga, and corners with 3 to 9 Ba, 1 to 2 La and 1 to 4 Ga. Through its 8 O, La1 shares faces with 4 Ba and 2 La, edges with 2 Ba and 2 Ga, and corners with 2 Ba, 2 La and 4 Ga. Through its 8 O, La2 shares faces with 4 Ba and 2 La, edges with 2 Ba and 2 Ga, and corners with 4 Ba and 4 Ga. Through its 8 O, La3 shares faces with 7 Ba, edges with 1 Ba and 2 Ga, and corners with 2 Ba, 2 La and 4 Ga. Through its 4 O, each Ga shares a face with 0 to 1 Ba, edges with 4 to 5 Ba and 1 to 2 La, and corners with 1 to 3 Ba and 2 to 4 La.", "The magnetic order is undecided, since a rougher run with opposed spins, which are slight within the atomic spheres, ended near or below parallel spins and wasn't followed up.", "Its Fermi level lies about 0.1 eV below a gap of about 4.7 eV, with 1 hole between them for every 28 atoms. A functional without exact exchange, or a high symmetry, can spread out a carrier that the real crystal traps."]}, "run_times": {"relaxation_and_ground_state": ["The learned potential PET-MAD, first guess at the structure, which DFT may not use (28 atoms): 27 s on 4 vCPUs (AMD EPYC).", "r²SCAN single point, 16 runs: from 15 s (28 atoms, 48 k-points, light settings) to 2.5 min (28 atoms, 216 k-points, spin-polarised) on 16 vCPUs (AMD EPYC), summing to 11 min.", "r²SCAN relaxation, 3 runs (28 atoms): from 45 s (90 k-points, 5 steps) to 2.5 min (90 k-points, spin-polarised, 6 steps) on 16 vCPUs (AMD EPYC), summing to 4.1 min.", "r²SCAN single point with band energies, 2 runs (28 atoms, 216 k-points, spin-polarised): 2.5 min (bands at 7 k-points) and 4.6 min (bands at 272 k-points) on 16 vCPUs (AMD EPYC).", "Together these used 5.9 vCPU-hours."]}}